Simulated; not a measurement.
{"formula": "ScAlO3", "space_group": "Pnma", "property": "relaxed structure and ground state", "method": {"name": "rVV10", "program": "VASP 6.6.1", "in_general": "The crystal is relaxed with density functional theory in VASP, a plane-wave PAW code, using rVV10, a nonlocal van der Waals functional, with spin. DFT starts from a learned potential's guess (PET-MAD or PET-OMat) where that lies near the starting structure, and from the starting structure too where the guess goes far. A few collinear magnetic orders are tried wherever a moment survives, and the relaxation keeps the starting symmetry unless such an order lowers it. All this is at 0 K, for perfectly ordered crystals, without zero-point energy, spin–orbit coupling or a Hubbard U. VASP gives the energies, forces and stresses, and our own optimiser moves the atoms and the cell, with the stress corrected for the finite cutoff."}, "structure": {"cell": {"a": 5.276, "b": 7.313, "c": 4.984}, "sites": [["Sc", "4c", 0.0679, 0.25, 0.4789], ["Al", "4a", 0, 0, 0], ["O", "4c", 0.4539, 0.25, 0.6226], ["O", "8d", 0.1946, 0.5625, 0.6913]], "relaxed_in": "rVV10", "starting_structure": "a measured one from the Crystallography Open Database", "before_relaxation": {"space_group": "Pnma", "cell": {"a": 5.231, "b": 7.2, "c": 4.936}, "sites": [["Sc", "4c", 0.0701, 0.25, 0.4794], ["Al", "4a", 0, 0, 0], ["O", "4c", 0.455, 0.25, 0.6201], ["O", "8d", 0.1941, 0.5611, 0.6909]]}}, "values": {"volume_Å3_per_atom": 9.61, "density_g_per_cm3": 4.14, "formation_energy_eV_per_atom": -3.466, "band_gap_eV": 4.56, "least_direct_gap_eV": 4.68, "magnetic_order": "none"}, "measured": ["Measured at 293 K: a = 5.231 Å, b = 7.200 Å and c = 4.936 Å (Yamanaka et al., Journal of Mineralogical and Petrological Sciences 95, 182, 2000; COD 1544886). The relaxed volume is 3.4% larger. In the measured cell, the relaxed fractional coordinates put every atom within 0.02 Å of its measured place."], "notes_on_the_results": {"notes": ["Relaxed ScAlO₃: space group Pnma, 20 atoms in the primitive cell, 9.61 Å³ per atom, 4.14 g/cm³", "Neighbours: Sc has 8 O at 2.08 to 2.61 Å [1 more O at 3.06 Å]. Al has 6 O (2 at 1.91, 2 at 1.93 and 2 at 1.94 Å) [AlO₆ octahedron]. O1 has 2 Al at 1.94 Å and 2 Sc at 2.08 and 2.16 Å. O2 has 2 Al at 1.91 and 1.93 Å (142° apart) and 3 Sc (1 at 2.13, 1 at 2.35 and 1 at 2.61 Å). The shortest Sc–Al distance is 2.92 Å, Sc–Sc 3.49 Å and Al–Al 3.63 Å.", "Formation energy: −3.466 eV per atom, from hcp Sc (space group P6_3/mmc), fcc Al (space group Fm-3m) and O₂ molecules.", "Magnetism: no moments survive from a start with parallel spins.", "Band gap (rVV10): 4.56 eV, indirect, from Γ to a point near k = (0, 0, 0.43). The least direct gap is 4.68 eV, at Γ. Here k is in the reciprocal axes of the conventional cell."]}, "run_times": {"this_calculation": ["VASP, rVV10 single point, 2 runs (20 atoms): 53 s (24 k-points, spin-polarised, light settings) and 84 s (96 k-points) on 32 vCPUs (AMD EPYC).", "The learned potential PET-OMat, finite-difference Hessian to precondition DFT's relaxation (20 atoms): 9 s on 4 vCPUs (Intel Xeon).", "VASP, rVV10 relaxation (20 atoms, 24 k-points, 3 steps): 1.8 min on 32 vCPUs (AMD EPYC).", "VASP, rVV10 single point with band energies (20 atoms, 72 k-points, bands at 113 k-points): 3.8 min on 32 vCPUs (AMD EPYC).", "Together these used 4.2 vCPU-hours."]}}